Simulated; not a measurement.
{"material": "amorphous La₉₀Hf₁₀ oxide", "family": "amorphous high-κ oxides", "design": {"base": "La", "second": "Hf", "second_percent": 10, "third": null, "third_percent": 0, "fourth": null, "fourth_percent": 0, "nitrogen": 0}, "nominal_atomic_percent": {"Hf": 3.92, "La": 35.29, "O": 60.78}, "method": "One cell of this glass, which learned potentials quenched from the melt and DFT then relaxed. One cell's values scatter about the glass's. Springs kept the hot anions from pairing. So fast a quench leaves more disorder than a real glass has, and the composition may really crystallise or unmix. VASP then calculated the cells in r²SCAN+rVV10 at one k-point, without spin. A cell counts as relaxed if no force is over 0.15 eV/Å. A learned potential proposes how the ions follow a strain or a field, and directions in which it slides are pinned. That can leave one cell's modulus a fifth too high. The moduli are Voigt's averages, an upper bound. Neighbours are counted within 1.32 times the cation's usual distance to its three nearest anions, and their means are over the cations. The mean bond length averages each kind of bond's median. The formation energy is from the elements' crystals and molecules, whose runs had their own cutoff and k-meshes, with no correction. The electrons' responses are plain r²SCAN's. The spectrum is of independent electrons on a finer mesh, with the empty bands raised by HSE06's shift. Tauc's line is fitted where α is 30,000 to 200,000 per cm, and no gap is given where it ends well below the cells' lowest transitions. The index is at 633 nm, from ε∞ in a finite field, with that spectrum's dispersion.", "check_against_measurements": {"summary": "Against measurements on dense films and bulk glasses of oxides and oxynitrides, this method's mean error, and its root-mean-square error in a change, were: density 1% low and 5% (45 cases); Young's modulus 18% low and 21% (29 cases); index 1% high and 3% (34 cases); dielectric constant κ 3% low and 37% (76 cases); Tauc gap 13% low and 23% (31 cases, and 1 with no value). Over amorphous materials of all sorts, they were 1% high and 2% for 50 bond lengths, and 1% high and 13% for 53 coordination numbers. No formation energy or thermal conductivity was compared.", "properties": {"density": {"bar": "met", "least_change_taken_as_resolved": "12%"}, "Young's modulus": {"bar": "missed, with an error in a change of 21% (23% among films), against a bar of 11% and 64% for predicting no change", "least_change_taken_as_resolved": "26%"}, "refractive index": {"bar": "missed, with an error in a change of 4.1% among films, against a bar of 3.5% and 19% for predicting no change", "least_change_taken_as_resolved": "7%"}, "dielectric constant κ": {"bar": "missed, with an error in a change of 37% (45% among films), against a bar of 15% and 90% for predicting no change", "least_change_taken_as_resolved": "57%"}, "Tauc gap": {"bar": "missed, with an error in a change of 23%, against a bar of 9% and 39% for predicting no change", "least_change_taken_as_resolved": "26%"}, "mean bond length": {"bar": "missed, with an error in a change of 2.7% among films, against a bar of 2% and 22% for predicting no change", "least_change_taken_as_resolved": "4%"}, "mean coordination number": {"bar": "missed, with an error in a change of 13% (15% among films), against a bar of 10% and 69% for predicting no change", "least_change_taken_as_resolved": "17%"}}}, "known_limit": "In the comparison with measurements, five of nine films with much La or Zr had a calculated κ of 1.6 to 1.8 times the measured one, though two of LaLuO₃ had a third too little. So a rise in κ that comes from adding either may not be real.", "atoms_in_the_cell": {"Hf": 4, "La": 36, "O": 62}, "density_g_per_cm3": 6.584, "youngs_modulus_gpa": 90.192, "mean_coordination": 6.425, "mean_bond_length_angstrom": 2.437, "formation_energy_ev_per_atom": -3.679, "static_dielectric_constant": 26.093, "refractive_index": 2.095, "tauc_gap_ev": 5.002, "bulk_modulus_gpa": 84.421, "shear_modulus_gpa": 34.114, "electronic_dielectric_constant": 4.25, "hse06_gap_between_levels_at_gamma_ev": 4.861, "failures": [], "structure_from_the_learned_potential": {"cubic_cell_side_angstrom": 11.931, "positions_angstrom": {"Hf": [[1.363, 8.316, 9.707], [0.597, 6.43, 1.142], [8.834, 6.903, 4.291], [7.427, 3.407, 10.069]], "La": [[4.941, 6.144, 8.529], [10.903, 2.968, 0.02], [5.312, 1.975, 7.687], [5.691, 6.068, 4.521], [2.502, 8.068, 6.571], [4.438, 7.599, 0.582], [4.269, 10.286, 9.623], [7.54, 8.75, 10.192], [4.623, 3.988, 0.683], [1.755, 10.425, 0.587], [8.457, 5.795, 0.819], [3.811, 9.795, 3.639], [2.575, 5.818, 3.692], [5.683, 0.115, 0.569], [4.338, 2.517, 4.094], [8.316, 3.957, 6.392], [10.276, 9.131, 0.383], [10.631, 5.957, 9.926], [7.417, 0.328, 4.967], [7.129, 9.216, 2.413], [10.226, 9.491, 7.322], [7.524, 3.18, 2.878], [1.95, 1.599, 1.794], [10.938, 0.722, 5.612], [11.267, 3.677, 3.652], [11.738, 9.324, 3.744], [6.167, 9.234, 6.441], [2.481, 1.554, 10.09], [2.253, 5.007, 10.374], [2.164, 3.602, 6.587], [9.656, 0.317, 2.109], [10.754, 2.689, 8.461], [8.014, 0.1, 9.11], [11.373, 6.117, 6.399], [2.291, 11.652, 6.823], [11.444, 11.584, 9.827]], "O": [[6.031, 10.548, 4.298], [9.923, 5.224, 4.858], [3.446, 1.665, 6.103], [3.786, 10.0, 6.089], [9.219, 2.268, 4.61], [4.427, 1.836, 1.721], [10.32, 8.004, 5.384], [10.962, 5.377, 0.48], [9.58, 11.308, 4.244], [2.909, 8.827, 11.033], [9.519, 10.215, 9.974], [11.593, 1.892, 2.175], [9.4, 3.465, 1.77], [0.255, 9.625, 10.84], [7.288, 0.896, 2.551], [10.016, 0.02, 7.565], [2.499, 3.123, 11.854], [4.687, 7.301, 6.374], [10.108, 4.876, 7.839], [1.608, 5.818, 5.903], [11.772, 3.016, 6.072], [0.841, 1.091, 8.331], [5.209, 4.348, 2.848], [6.46, 4.341, 8.627], [6.874, 3.992, 0.085], [0.745, 6.773, 10.944], [11.675, 7.766, 8.337], [0.371, 5.748, 3.029], [0.48, 8.332, 1.524], [10.018, 1.35, 10.459], [8.094, 9.241, 7.772], [7.241, 8.134, 4.52], [6.427, 2.53, 5.381], [5.587, 8.329, 8.944], [6.393, 10.754, 10.509], [2.536, 5.881, 1.122], [0.21, 10.642, 5.773], [6.564, 11.917, 7.2], [2.011, 9.775, 8.423], [3.979, 4.485, 5.362], [4.472, 5.762, 10.871], [6.4, 1.694, 10.202], [3.574, 11.748, 11.396], [2.025, 3.254, 3.565], [2.305, 11.331, 2.723], [0.169, 3.864, 9.933], [4.971, 9.945, 1.468], [11.322, 10.694, 1.806], [4.416, 7.487, 2.983], [7.55, 5.963, 5.902], [8.49, 10.489, 1.026], [7.74, 5.635, 3.088], [9.218, 7.324, 11.06], [0.851, 0.587, 11.561], [1.896, 8.326, 4.313], [9.224, 4.179, 10.603], [9.367, 7.844, 2.519], [6.755, 7.644, 0.54], [3.811, 0.363, 8.537], [2.574, 6.873, 8.752], [3.3, 3.564, 8.677], [8.351, 2.444, 8.371]]}}, "structure_relaxed_by_dft": {"cubic_cell_side_angstrom": 11.915, "positions_angstrom": {"Hf": [[1.358, 8.308, 9.708], [0.608, 6.422, 1.154], [8.818, 6.898, 4.28], [7.433, 3.377, 10.07]], "La": [[4.931, 6.116, 8.485], [10.93, 2.921, 0.004], [5.291, 2.0, 7.682], [5.688, 6.066, 4.523], [2.465, 8.079, 6.58], [4.448, 7.589, 0.581], [4.259, 10.276, 9.601], [7.537, 8.745, 10.169], [4.622, 3.984, 0.679], [1.751, 10.413, 0.599], [8.466, 5.774, 0.809], [3.8, 9.776, 3.652], [2.581, 5.804, 3.704], [5.693, 0.117, 0.555], [4.343, 2.546, 4.111], [8.316, 3.95, 6.367], [10.25, 9.107, 0.368], [10.642, 5.915, 9.901], [7.427, 0.326, 4.969], [7.114, 9.222, 2.41], [10.228, 9.507, 7.29], [7.495, 3.156, 2.834], [1.964, 1.601, 1.82], [10.947, 0.707, 5.524], [11.254, 3.679, 3.634], [11.706, 9.289, 3.718], [6.137, 9.225, 6.433], [2.472, 1.571, 10.088], [2.259, 5.027, 10.378], [2.155, 3.599, 6.614], [9.64, 0.319, 2.089], [10.749, 2.657, 8.413], [8.01, 0.083, 9.069], [11.359, 6.118, 6.366], [2.273, 11.649, 6.828], [11.441, 11.557, 9.809]], "O": [[6.018, 10.546, 4.3], [9.892, 5.211, 4.843], [3.423, 1.666, 6.081], [3.77, 10.005, 6.128], [9.215, 2.226, 4.563], [4.465, 1.849, 1.744], [10.291, 7.998, 5.366], [10.971, 5.33, 0.506], [9.563, 11.244, 4.222], [2.905, 8.816, 11.018], [9.516, 10.195, 9.948], [11.608, 1.861, 2.211], [9.389, 3.376, 1.748], [0.245, 9.607, 10.84], [7.273, 0.865, 2.525], [10.026, 0.063, 7.516], [2.473, 3.128, 11.874], [4.643, 7.3, 6.34], [10.115, 4.86, 7.811], [1.616, 5.796, 5.924], [11.749, 2.989, 6.042], [0.861, 1.103, 8.324], [5.083, 4.426, 2.848], [6.422, 4.3, 8.643], [6.884, 3.999, 0.109], [0.727, 6.771, 10.942], [11.674, 7.759, 8.301], [0.371, 5.774, 3.051], [0.513, 8.332, 1.52], [9.99, 1.327, 10.449], [8.06, 9.387, 7.733], [7.225, 8.117, 4.504], [6.446, 2.551, 5.33], [5.59, 8.313, 8.922], [6.374, 10.717, 10.49], [2.541, 5.885, 1.129], [0.203, 10.591, 5.78], [6.54, 0.038, 7.182], [1.95, 9.799, 8.44], [4.008, 4.458, 5.444], [4.469, 5.758, 10.84], [6.401, 1.674, 10.255], [3.556, 11.75, 11.396], [2.017, 3.266, 3.582], [2.278, 11.306, 2.755], [0.196, 3.827, 9.891], [4.939, 9.924, 1.461], [11.287, 10.676, 1.784], [4.422, 7.496, 2.988], [7.545, 5.965, 5.918], [8.461, 10.471, 0.988], [7.725, 5.6, 3.083], [9.212, 7.286, 11.012], [0.808, 0.612, 11.554], [1.882, 8.305, 4.32], [9.23, 4.155, 10.583], [9.38, 7.821, 2.513], [6.762, 7.64, 0.535], [3.802, 0.38, 8.535], [2.567, 6.866, 8.751], [3.317, 3.559, 8.696], [8.322, 2.439, 8.353]]}}, "run_times": ["melt and quench on the learned potential PET-MAD-S 1.6 (with VASP's single points, to correct its pressure), 6 runs (102 atoms): 10,028 to 26,637 s each on 4 vCPUs (AMD EPYC, Intel Xeon).", "r²SCAN+rVV10 relaxation in VASP, 6 runs (102 atoms): 509 to 2,865 s each on 16 vCPUs (AMD EPYC, Intel Xeon).", "r²SCAN response to a field in VASP, 4 runs (102 atoms): 3,051 to 8,748 s each on 16 vCPUs (AMD EPYC, Intel Xeon).", "r²SCAN+rVV10 force constants in VASP, 4 runs (102 atoms): 1,231 to 3,562 s each on 16 vCPUs (AMD EPYC, Intel Xeon).", "r²SCAN+rVV10 elastic constants in VASP, 6 runs (102 atoms): 2,759 to 6,275 s each on 16 vCPUs (AMD EPYC, Intel Xeon).", "HSE06 levels in VASP, 4 runs (102 atoms): 638 to 1,429 s each on 16 vCPUs (AMD EPYC, Intel Xeon).", "r²SCAN optical spectrum in VASP, 4 runs (102 atoms): 1,620 to 2,307 s each on 16 vCPUs (AMD EPYC, Intel Xeon).", "r²SCAN response to a field in VASP (again, by damped steps, as the Born charges had missed their sum rule) (102 atoms): 3,422 s on 16 vCPUs (Intel Xeon)."]}